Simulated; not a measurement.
{"formula": "BeSnP2", "space_group": "I-42d", "property": "point defect", "of": {"defect": "Al on Sn's site"}, "method": {"name": "r²SCAN supercell at one k-point, searched from several starting structures in PBEsol, corrected for its size, and set against HSE06's band edges", "program": "VASP 6.6.1, with our DFT code for the band edges and the permittivity, and pydefect 0.10.1 for the correction", "known_error": "Twenty-four acceptors' levels were 0.26 eV from measured ones on average, and mostly too deep; formation energies were 0.5 eV off for Schottky and Frenkel pairs, nearly all in halides, and a like calculation of neutral oxygen vacancies was 0.8 eV off."}, "notes": ["Charges from +1 to −1 were calculated, in a supercell of 48 atoms whose images lie 10.1 Å apart. There, at one mean-value k-point, away from Γ, VASP relaxed ten defect structures with PBEsol, and then, with r²SCAN, the best at each charge that the defect held. A relaxation stops, often at its first step in the second functional, once it is predicted to gain under 4 meV more in the first or 8 meV in the second, and that gain is counted. One that runs out of steps may have up to 50 meV left. The size correction (after Kumagai and Oba) uses a static permittivity of 11.7 to 11.8 by axis.", "Only the nearest neighbours are listed, so longer bonds may be left out.", "The remaining notes are on the crystal's structure and ground state.", "The gap in r²SCAN is typically 20 to 30% too narrow, by our tests."], "caution": "Some of these results are doubtful; see the notes after them.", "structure": {"cell": {"a": 5.408, "c": 10.874}, "sites": [["Be", "4a", 0, 0, 0], ["Sn", "4b", 0, 0, 0.5], ["P", "8d", 0.1986, 0.25, 0.125]], "relaxed_in": "r²SCAN", "starting_structure": "a calculated one from the Materials Project"}, "values": {"host_band_gap_eV": 1.64, "stable_charges": [0, -1], "transition_levels": [{"charges": "0/-1", "above_valence_band_eV": 0.04, "below_conduction_band_eV": 1.6, "kind": "shallow acceptor"}], "formation_energy_with_fermi_level_at_valence_band_top_eV": {"0": 0.88, "-1": 0.92}, "formation_energy_with_fermi_level_in_mid_gap_eV": 0.1, "growth_for_these_energies": {"favours_the_defect": "most", "chemical_potentials_from_elements_at_0_K_eV": {"Al": -1.0, "Sn": 0.0}, "in_equilibrium_with": ["elemental Sn", "solid BeP₂ from the Materials Project", "solid AlP from the Materials Project", "solid Be₃P₂ (structure by analogy)"]}}, "ground_state": {"method": "r²SCAN", "program": "our DFT code", "energy_above_hull_meV_per_atom": 5, "magnetic_order": "none"}, "notes_on_the_results": {"notes": ["Aligned by the mean electrostatic potential, HSE06's valence-band top lies 0.28 eV below r²SCAN's, and its conduction-band bottom 0.14 eV above r²SCAN's, whose gap is 1.21 eV with the supercell's settings. These values leave out spin–orbit coupling, which narrows the ground state's gap by 0.03 eV. Unless it is said below, a deep level stays put while those edges move, so its depth changes by that edge's shift.", "The level (0/−1) is shallow: no deeper state of its hole was found by a search that began in PBEsol, and a hydrogen-like model with a calculated band mass of 0.41 free-electron masses binds it by roughly 0.041 eV.", "At a charge of −1, it has 4 P at 2.38 Å, where Sn had 4 P at 2.52 Å.", "These energies put the crystal 5 meV per atom above its competing phases of other formulas, which is within the functional's error, so it is taken as level with them, which narrows the chemical potentials' range or fixes them.", "With the Fermi level at the valence-band top, the formation energy is 1.79 eV at a charge of +1. By these runs that charge is never stable, and in a larger cell the defect may not keep it.", "With the Fermi level less than 0.72 eV below the conduction-band bottom its energy is below zero, so it would form until it had pushed the Fermi level back."]}, "run_times": {"this_property": ["Our DFT code, r²SCAN single point (8 atoms, 75 k-points): 6 s on 4 vCPUs (Intel Xeon Platinum 8488C).", "Our DFT code, HSE06 single point with band energies (8 atoms, 5×5×5 k-mesh, bands at 3 k-points): 62 s on 16 vCPUs (AMD EPYC).", "Our DFT code, r²SCAN single point with band energies (8 atoms, 147 k-points, bands at 4 k-points): 7 s on 4 vCPUs (AMD EPYC).", "Our DFT code, r²SCAN DFPT Γ-point phonons, permittivity and Born charges with their ground state (8 atoms, 147 k-points, 8×8×8 k-mesh for the density and further k-points of its own for the field's response): 29 s on 16 vCPUs (AMD EPYC).", "pydefect, finite-size charge corrections, 9 runs: 2 to 3 s each on 4 vCPUs, summing to 19 s.", "Its runs, timed or not, include those on the perfect crystal, and any on an element, but not those behind its hull of competing phases."]}}